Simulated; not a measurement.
{"formula": "Sr2NiZn2P3", "space_group": "P6_3/mmc", "property": "Bader charges", "method": {"name": "r²SCAN, with Bader's analysis of the density", "program": "our DFT code", "known_error": "In our tests on over 100 crystals, our DFT code's and VASP's mean charges of an element differed by 0.01 e in the median, and by about 0.3 e at most, in perchlorates, where our DFT code's match a calculation with all the electrons."}, "notes": ["Sites are numbered by element in the order of the structure's list, and are given only where an element's atoms differ by 0.05 e or more.", "A Bader charge is not an oxidation state: in a salt it's usually smaller, and in an alloy it also counts how the atoms share the space.", "Our own script averages the atoms' charges, and gives any maximum of the density on a bond between two like atoms of a non-metal or metalloid to those atoms.", "Electrons between the atoms, as in an electride, count as an atom's unless the density has a maximum there."], "caution": "The crystal's structure or ground state is in some doubt; see the notes after the results.", "values": {"mean_charges_e": {"Sr": 1.41, "Ni": -0.19, "Zn": 0.62, "P": -1.29}, "charges_of_unlike_sites_e": {"P1": -1.21, "P2": -1.33}, "mean_basin_volumes_Å3": {"Sr": 18.4, "Ni": 17.1, "Zn": 14.1, "P": 26.4}}, "structure": {"cell": {"a": 4.012, "c": 23.153}, "sites": [["Sr", "4e", 0, 0, 0.155], ["Ni", "2c", "1/3", "2/3", 0.25], ["Zn", "4f", "1/3", "2/3", 0.5396], ["P", "2d", "1/3", "2/3", 0.75], ["P", "4f", "1/3", "2/3", 0.0693]], "relaxed_in": "r²SCAN", "starting_structure": "a calculated one, made by putting other elements into a structure from the Materials Project or the Crystallography Open Database and relaxing it with the learned potential PET-OMat"}, "ground_state": {"method": "r²SCAN", "program": "our DFT code", "energy_above_hull_meV_per_atom": 40, "magnetic_order": "ferromagnetic", "kind_of_order_is_decided_in_this_method": false}, "notes_on_the_results": {"notes": ["The remaining notes are on the crystal's structure and ground state.", "The magnetic order is undecided, since the lowest states are too close to rank with confidence. DFT often gives a metal weak moments that the real one lacks, so this one's may not be real."]}, "run_times": {"this_property": ["Our DFT code, r²SCAN single point with Bader charges (16 atoms, 432 k-points, spin-polarised): 41 s on 16 vCPUs (AMD EPYC)."]}}